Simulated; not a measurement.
{"formula": "ScWO4", "space_group": "Cmmm", "property": "refractive index and optical absorption", "method": {"name": "r²SCAN+U by independent particles, moved to HSE06's gap, without excitons, local fields, phonons or spin–orbit coupling", "program": "dft", "known_error": "We have no test on magnets, and in our tests on 54 other crystals with direct gaps over 1.2 eV, it missed the refractive index measured below the gap by 3% on average."}, "notes": ["In a magnet one shift for all transitions is crude, and those within an ion's own shell, which colour many such crystals, are missing. If p, d or f levels of W form a band edge, spin–orbit coupling mixes them, which can brighten a weak or forbidden transition, though not one that parity forbids, and can shrink the spread between polarisations.", "Spin–orbit coupling, which is left out, may change the gap and this spectrum.", "The onsets share the error of HSE06's gap. In our one test on a magnet of a 4d or 5d metal HSE06's gap was about 2 eV wider than the measured one, and in 44 magnetic insulators of 3d metals it missed by 0.7 eV on average.", "The remaining notes are on the crystal's structure and ground state.", "The gap in r²SCAN+U may be too narrow, but a U on Mo or W can also open a gap in a crystal that is really a metal.", "The magnetic orders were compared without spin–orbit coupling, which is strong on W, and can change which is lowest.", "r²SCAN+U can choose the wrong magnetic order, or give one to a crystal that really has none.", "A U can give moments to a compound with one d electron that really has none, as it does the metal SrVO₃, and VO₂, whose ions really pair."], "caution": "Some of these results are doubtful; see the notes after them.", "structure": {"cell": {"a": 6.546, "b": 6.709, "c": 3.197}, "sites": [["Sc", "2a", 0, 0, 0], ["W", "2c", 0.5, 0, 0.5], ["O", "4h", 0.2096, 0, 0.5], ["O", "4i", 0, 0.3135, 0]], "relaxed_in": "r²SCAN+U (U = 3 eV on W)", "starting_structure": "a calculated one, made by putting other elements into a structure from the Materials Project or the Crystallography Open Database and relaxing it with the learned potential PET-OMat"}, "values": {"refractive_index_at_long_wavelengths": 2.31, "electronic_permittivity": 5.33, "refractive_index_at_589_nm": 2.44, "refractive_index_at_589_nm_by_polarisation": {"along a": 2.59, "along b": 2.25, "along c": 2.46}, "birefringence_at_long_wavelengths": 0.268, "birefringence_at_589_nm": 0.338, "abbe_number": null, "onset_of_direct_absorption_at_1_per_μm_eV": 3.3, "onset_above_band_gap_eV": 1.72, "onset_of_direct_absorption_at_10_per_μm_eV": 3.79, "direct_absorption_at_589_nm_per_μm": 0.2, "efficiency_of_an_ideal_solar_cell_0.5_μm_thick_by_direct_absorption_percent": 4.9}, "ground_state": {"method": "r²SCAN+U", "program": "dft", "energy_above_hull_meV_per_atom": 0, "magnetic_order": "antiferromagnetic"}, "notes_on_the_results": {"notes": ["Every transition is moved down by 0.20 eV, which makes the least direct gap 2.03 eV, as in HSE06. The band gap in HSE06 is 1.59 eV, and without phonons nothing is absorbed between the two.", "The transition across r²SCAN+U's least direct gap is weak: its Kane energy 2|p|²/m is 0.01 eV, as a mean over polarisations (0.00 along a, 0.01 along b and 0.03 along c). Several states lie at each end, and the Kane energy is summed over those at one end. The first transition at that point whose mean Kane energy is 1 eV or more lies 1.92 eV higher.", "Direct absorption that is under 1 per μm, but can still matter in a thick piece, begins at the least direct gap of 2.03 eV.", "Some polarisation reaches 1 per μm at 3.27 eV, and at 3.73 eV all of them do, a spread of 0.47 eV. By axis, it is first reached at 3.73 eV along a, 3.27 eV along b and 3.33 eV along c.", "Up to 9 eV, the mean ε₂, smoothed, has peaks of 6.8 at 4.6 eV and 5.9 at 6.4 eV.", "Light of 589 nm lies above the direct gap, so the index there is the real part of a complex one, which we haven't tested and which can change fast with the wavelength. The mean index rises by 0.0896 from 656 to 486 nm, for an Abbe number of 16.1, which doesn't count, since the crystal absorbs at or near those wavelengths.", "Sunlight (AM1.5G) offers 25.9 mA/cm² above the band gap of 1.59 eV, of which a film 500 nm thick on a mirror, with no reflection at its front, absorbs 4.3. With only the radiative loss of a perfect absorber with that gap, a film's efficiency would be 4.9%. That counts only direct absorption. With so indirect a gap a real film also absorbs with a phonon's help, as silicon does, and could be far more efficient.", "HSE06 can hold up moments and open a false gap in a compound of a 4d or 5d metal that is really a metal, as many ruthenates and molybdates are.", "The remaining notes are on the crystal's structure and ground state.", "A U works against bonds between atoms of Mo or W, and favours moments in their place: in our tests with r²SCAN, it removed the pairs of MoO₂'s measured structure, and took the real La₂Mo₂O₇ from 9 to 67 meV per atom above the hull. Here such atoms have moments and lie near enough to bond, so those moments, the structure and any gap may be false, and the crystal may seem more stable than it is."]}, "run_times": {"this_property": ["HSE06 single point with band energies, 2 runs (24 atoms, 30 k-points, bands at 5 k-points, spin-polarised): 2.9 to 5.4 min each on 16 vCPUs.", "PBEsol+U single point, 2 runs (24 atoms, 18 k-points, spin-polarised): 13 to 16 s each on 4 vCPUs.", "PBEsol+U search for the lowest filling of the orbitals (24 atoms, 18 k-points, spin-polarised, light settings): 74 s on 4 vCPUs (Intel Xeon).", "r²SCAN+U single point with independent-particle optics, 2 runs (24 atoms, 128 k-points, spin-polarised): 22 s (1 k-point for the optics, 73 empty bands) and 11 min (105 empty bands) on 16 vCPUs (AMD EPYC).", "Together these used 5.4 vCPU-hours."]}}